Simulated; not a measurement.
{"formula": "Ba6SrZr(BO3)6", "space_group": "R-3", "property": "Raman spectrum", "method": {"name": "harmonic modes at Γ, from force constants, Born charges and Raman tensors by perturbation theory in r²SCAN, with Placzek's formula for a powder's areas at 532 nm and 300 K, off resonance", "program": "The DFT code, with our own scripts for the modes, their symmetries and their areas", "known_error": "In our tests on 40 insulators, half of 110 measured Raman lines were met within 1.4%, and nine in ten within 7%; the line of largest area was the one that is measured strongest in 8 of 10 crystals (whose spectra we took from memory), and no efficiency was set against a measured one."}, "notes": ["Strongest means of largest area. Widths aren't calculated, and a narrow line may stand taller.", "Only a few kinds of bond are examined in naming a mode's motion, so it may also stretch others.", "The remaining notes are on the crystal's structure and ground state.", "The gap in r²SCAN is typically 20 to 30% too narrow, by our tests."], "caution": "Some of these results are doubtful; see the notes after them.", "values": {"lines_allowed_by_symmetry": 30, "strongest_line_cm-1": 193, "strongest_line_percent_of_area": 13, "strongest_line_efficiency_1e-9_per_cm_per_sr": 23, "total_efficiency_1e-9_per_cm_per_sr": 170, "lines": [{"frequency_cm-1": 68, "symmetry": "Ag", "area_percent_of_strongest": 4, "kinetic_energy_and_motion": "Ba 93%"}, {"frequency_cm-1": 78, "symmetry": "Eg", "area_percent_of_strongest": 18, "kinetic_energy_and_motion": "Ba 98%"}, {"frequency_cm-1": 86, "symmetry": "Ag", "area_percent_of_strongest": 2, "kinetic_energy_and_motion": "Ba 88%"}, {"frequency_cm-1": 101, "symmetry": "Eg", "area_percent_of_strongest": 16, "kinetic_energy_and_motion": "Ba 93%"}, {"frequency_cm-1": 109, "symmetry": "Ag", "area_percent_of_strongest": 12, "kinetic_energy_and_motion": "Ba 96%"}, {"frequency_cm-1": 129, "symmetry": "Eg", "area_percent_of_strongest": 26, "kinetic_energy_and_motion": "Ba 93%"}, {"frequency_cm-1": 146, "symmetry": "Ag", "area_percent_of_strongest": 32, "kinetic_energy_and_motion": "O 81%; shifts BO₃ groups"}, {"frequency_cm-1": 156, "symmetry": "Eg", "area_percent_of_strongest": 38, "kinetic_energy_and_motion": "O 81%, B 15%; shifts BO₃ groups"}, {"frequency_cm-1": 181, "symmetry": "Ag", "area_percent_of_strongest": 1, "kinetic_energy_and_motion": "O 87%; turns BO₃ groups"}, {"frequency_cm-1": 190, "symmetry": "Ag", "area_percent_of_strongest": 19, "kinetic_energy_and_motion": "O 90%; turns BO₃ groups"}, {"frequency_cm-1": 193, "symmetry": "Eg", "area_percent_of_strongest": 100, "kinetic_energy_and_motion": "O 93%; turns BO₃ groups"}, {"frequency_cm-1": 211, "symmetry": "Eg", "area_percent_of_strongest": 14, "kinetic_energy_and_motion": "O 91%; turns BO₃ groups"}, {"frequency_cm-1": 246, "symmetry": "Ag", "area_percent_of_strongest": 12, "kinetic_energy_and_motion": "O 84%; shifts BO₃ groups"}, {"frequency_cm-1": 249, "symmetry": "Eg", "area_percent_of_strongest": 59, "kinetic_energy_and_motion": "O 87%; shifts BO₃ groups"}, {"frequency_cm-1": 267, "symmetry": "Eg", "area_percent_of_strongest": 83, "kinetic_energy_and_motion": "O 90%; turns BO₃ groups"}, {"frequency_cm-1": 304, "symmetry": "Eg", "area_percent_of_strongest": 38, "kinetic_energy_and_motion": "O 90%; shifts BO₃ groups"}, {"frequency_cm-1": 331, "symmetry": "Ag", "area_percent_of_strongest": 2, "kinetic_energy_and_motion": "O 89%; turns BO₃ groups"}, {"frequency_cm-1": 350, "symmetry": "Ag", "area_percent_of_strongest": 58, "kinetic_energy_and_motion": "O 91%"}, {"frequency_cm-1": 561, "symmetry": "Eg", "area_percent_of_strongest": 10, "kinetic_energy_and_motion": "O 92%; bends BO₃ groups"}, {"frequency_cm-1": 565, "symmetry": "Ag", "area_percent_of_strongest": 3, "kinetic_energy_and_motion": "O 93%; bends BO₃ groups"}, {"frequency_cm-1": 612, "symmetry": "Eg", "area_percent_of_strongest": 3, "kinetic_energy_and_motion": "O 89%; bends BO₃ groups"}, {"frequency_cm-1": 622, "symmetry": "Ag", "area_percent_of_strongest": 52, "kinetic_energy_and_motion": "O 83%, B 17%; bends BO₃ groups"}, {"frequency_cm-1": 755, "symmetry": "Eg", "area_percent_of_strongest": 3, "kinetic_energy_and_motion": "B 79%, O 21%; bends BO₃ groups"}, {"frequency_cm-1": 761, "symmetry": "Ag", "area_percent_of_strongest": 4, "kinetic_energy_and_motion": "B 77%, O 23%; bends BO₃ groups"}, {"frequency_cm-1": 919, "symmetry": "Eg", "area_percent_of_strongest": 5, "kinetic_energy_and_motion": "O 98%; stretches B–O symmetrically"}, {"frequency_cm-1": 943, "symmetry": "Ag", "area_percent_of_strongest": 14, "kinetic_energy_and_motion": "O 100%; stretches B–O symmetrically"}, {"frequency_cm-1": 1137, "symmetry": "Eg", "area_percent_of_strongest": 16, "kinetic_energy_and_motion": "B 72%, O 28%; stretches B–O antisymmetrically"}, {"frequency_cm-1": 1241, "symmetry": "Ag", "area_percent_of_strongest": 94, "kinetic_energy_and_motion": "B 68%, O 32%; stretches B–O antisymmetrically"}, {"frequency_cm-1": 1304, "symmetry": "Eg", "area_percent_of_strongest": 3, "kinetic_energy_and_motion": "B 74%, O 26%; stretches B–O antisymmetrically"}, {"frequency_cm-1": 1304, "symmetry": "Ag", "area_percent_of_strongest": 2, "kinetic_energy_and_motion": "B 74%, O 26%; stretches B–O antisymmetrically"}], "optical_modes_by_where_symmetry_allows_them": {"Raman": "15Ag + 15Eg", "infrared": "16Au + 16Eu"}, "mean_electronic_permittivity": 3.16}, "structure": {"cell": {"a": 12.982, "c": 9.627}, "sites": [["Ba", "18f", 0.0371, 0.4678, 0.3092], ["Sr", "3a", 0, 0, 0], ["Zr", "3b", 0, 0, 0.5], ["B", "18f", 0.0596, 0.1925, 0.2433], ["O", "18f", 0.0092, 0.2575, 0.1995], ["O", "18f", 0.0377, 0.8692, 0.1605], ["O", "18f", 0.0423, 0.1517, 0.3822]], "relaxed_in": "r²SCAN", "starting_structure": "a calculated one from the Materials Cloud three-dimensional crystals database, as copied in the data set Massive Atomic Diversity"}, "ground_state": {"method": "r²SCAN", "program": "dft", "energy_above_hull_meV_per_atom": 0, "magnetic_order": "none"}, "notes_on_the_results": {"notes": ["The line at 1241 cm⁻¹ is 94% as strong as the strongest, so a small error could make them change places.", "For the three strongest lines, the sites with at least 15% of the kinetic energy are: O1 (45%), O3 (27%) and O2 (20%) in the Eg line at 193 cm⁻¹; B (68%) and O3 (18%) in the Ag line at 1241 cm⁻¹; O2 (82%) in the Eg line at 267 cm⁻¹. An element's sites are numbered in the structure's order.", "A separate calculation of its harmonic spectrum, by frozen waves, found no imaginary mode at its own wavevectors."]}, "run_times": {"this_property": ["r²SCAN DFPT Γ-point phonons, permittivity and Born charges with their ground state (32 atoms, 3×3×3 k-mesh, further k-points of its own for the field's response): 65 s on 16 vCPUs (AMD EPYC).", "r²SCAN DFPT Raman tensors and χ⁽²⁾ with their ground state (32 atoms, 2×2×2 k-mesh, 3×3×3 k-mesh for the density and further k-points of its own for the field's response): 80 s on 16 vCPUs (AMD EPYC).", "Together these used 39 vCPU-minutes."]}}